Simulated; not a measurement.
{"formula": "K2LiCrSe4", "space_group": "Fddd", "property": "Bader charges", "method": {"name": "r²SCAN+rVV10, with Bader's analysis of the density", "program": "our DFT code", "known_error": "In our tests on over 100 crystals, our DFT code's and VASP's mean charges of an element differed by 0.01 e in the median, and by about 0.3 e at most, in perchlorates, where our DFT code's match a calculation with all the electrons."}, "notes": ["A Bader charge is not an oxidation state: in a salt it's usually smaller, and in an alloy it also counts how the atoms share the space.", "Our own script averages the atoms' charges, and gives any maximum of the density on a bond between two like atoms of a non-metal or metalloid to those atoms.", "Electrons between the atoms, as in an electride, count as an atom's unless the density has a maximum there.", "The remaining notes are on the crystal's structure and ground state.", "Without a U, r²SCAN+rVV10 can turn an insulating sulfide or selenide with moments into a metal, as r²SCAN did GaV₄S₈ in our tests, though most such metals had no gap in HSE06 either.", "r²SCAN+rVV10 can give a metal moments that are too large, or that the real one lacks, and can choose the wrong order."], "caution": "The crystal's structure or ground state is in some doubt; see the notes after the results.", "structure": {"origin_choice": 2, "cell": {"a": 5.997, "b": 12.708, "c": 22.832}, "sites": [["K", "16g", 0.125, 0.125, 0.4449], ["Li", "8a", 0.125, 0.125, 0.125], ["Cr", "8b", 0.125, 0.125, 0.625], ["Se", "32h", 0.0922, 0.2722, 0.9322]], "relaxed_in": "r²SCAN+rVV10", "starting_structure": "a calculated one, made by putting other elements into a structure from the Materials Project or the Crystallography Open Database and relaxing it with the learned potential PET-OMat"}, "values": {"mean_charges_e": {"K": 0.82, "Li": 0.87, "Cr": 1.15, "Se": -0.92}, "mean_basin_volumes_Å3": {"K": 21.9, "Li": 3.6, "Cr": 11.3, "Se": 39.7}}, "ground_state": {"method": "r²SCAN+rVV10", "program": "our DFT code", "energy_above_hull_meV_per_atom": 115, "magnetic_order": "ferromagnetic", "kind_of_order_is_decided_in_this_method": false}, "notes_on_the_results": {"notes": ["The remaining notes are on the crystal's structure and ground state.", "The magnetic order is undecided, since the lowest states are too close to rank with confidence."]}, "run_times": {"this_property": ["Our DFT code, r²SCAN+rVV10 single point with Bader charges (16 atoms, 240 k-points, spin-polarised): 57 s on 16 vCPUs (Intel Xeon)."]}}